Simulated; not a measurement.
{"formula": "ZrCrCo4", "space_group": "F-43m", "property": "Bader charges", "method": {"name": "r²SCAN, with Bader's analysis of the density", "program": "our DFT code", "known_error": "In our tests on over 100 crystals, our DFT code's and VASP's mean charges of an element differed by 0.01 e in the median, and by about 0.3 e at most, in perchlorates, where our DFT code's match a calculation with all the electrons."}, "notes": ["A Bader charge is not an oxidation state: in a salt it's usually smaller, and in an alloy it also counts how the atoms share the space.", "Our own script averages the atoms' charges, and gives any maximum of the density on a bond between two like atoms of a non-metal or metalloid to those atoms.", "Electrons between the atoms, as in an electride, count as an atom's unless the density has a maximum there.", "The remaining notes are on the crystal's structure and ground state.", "r²SCAN puts the magnetic metals Cr, Fe and Co too low in energy beside many of their compounds, so one that has been made can seem unstable, most of all where that element is among its competing phases.", "r²SCAN can give a metal moments that are too large, or that the real one lacks, and can choose the wrong order."], "structure": {"cell": {"a": 6.811}, "sites": [["Zr", "4a", 0, 0, 0], ["Cr", "4c", 0.25, 0.25, 0.25], ["Co", "16e", 0.6248, 0.6248, 0.6248]], "relaxed_in": "r²SCAN", "starting_structure": "a calculated one from the Alexandria database"}, "values": {"mean_charges_e": {"Zr": 1.52, "Cr": 0.5, "Co": -0.5}, "mean_basin_volumes_Å3": {"Zr": 13.2, "Cr": 12.7, "Co": 13.3}}, "ground_state": {"method": "r²SCAN", "program": "our DFT code", "energy_above_hull_meV_per_atom": 51, "magnetic_order": "ferromagnetic"}, "run_times": {"this_property": ["Our DFT code, r²SCAN single point with Bader charges (6 atoms, 10×10×10 k-mesh, spin-polarised): 52 s on 4 vCPUs (Intel Xeon)."]}}